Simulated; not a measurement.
{"formula": "In3GaO6", "space_group": "Ia-3", "property": "point defect", "of": {"defect": "interstitial In"}, "method": {"name": "HSE06 supercell at one k-point, with the atoms held where r²SCAN left them after a search in PBEsol, and corrected for its size", "program": "VASP 6.6.1, with our DFT code for the band gap and the permittivities, and pydefect 0.10.1 for the correction", "known_error": "This sort of defect wasn't checked systematically, but donors' levels deeper than 0.1 eV were 0.3 eV from measured ones on average, and anion vacancies' 0.5 eV."}, "notes": ["Charges from +3 to +1 were calculated, in a supercell of 80 atoms whose images lie 9.9 Å apart. There, at one mean-value k-point, away from Γ, VASP relaxed five defect structures with PBEsol, and then, with r²SCAN, the best at each charge that the defect held. A relaxation stops, often at its first step in the second functional, once it is predicted to gain under 4 meV more in the first or 8 meV in the second, and that gain is counted. One that runs out of steps may have up to 50 meV left. The size correction (after Kumagai and Oba) uses a static permittivity of 11.2.", "Each charge's spin was chosen in PBEsol, at a k-point that splits degenerate levels, so a higher one may be the true one. Only its likeliest places were calculated, so a lower one may have been missed. Only the nearest neighbours are listed, so longer bonds may be left out.", "The remaining notes are on the crystal's structure and ground state.", "The gap of an oxide of Zn, Cd, In or tetravalent Sn in r²SCAN is often half the real one."], "caution": "Some of these results are doubtful; see the notes after them.", "values": {"host_band_gap_eV": 2.75, "stable_charges": null, "transition_levels": [{"charges": "+3/+2", "above_valence_band_eV": null, "below_conduction_band_eV": null}, {"charges": "+2/+1", "above_valence_band_eV": null, "below_conduction_band_eV": null}, {"charges": "+1/0", "above_valence_band_eV": null, "below_conduction_band_eV": null}]}, "structure": {"cell": {"a": 9.935}, "sites": [["In", "24d", 0.2864, 0, 0.25], ["Ga", "8a", 0, 0, 0], ["O", "48e", 0.0868, 0.1331, 0.6291]], "relaxed_in": "r²SCAN", "starting_structure": "an ordered model of a disordered alloy, made by putting other elements into a structure from the Materials Project or the Crystallography Open Database and relaxing it with the learned potential PET-OMat"}, "ground_state": {"method": "r²SCAN", "program": "our DFT code", "energy_above_hull_meV_per_atom": 39, "magnetic_order": "none"}, "notes_on_the_results": {"notes": ["VASP then ran HSE06 on three of the defect's structures and on the perfect cell, with the atoms held. Those are the states that were stable in r²SCAN or might become so, and the hybrid hasn't tested any other charge. The valence-band top is the perfect cell's highest level, moved by r²SCAN's step from its k-point to the true top, and the gap of 2.7 eV is HSE06's by our DFT code.", "The study in r²SCAN has these doubts. At a charge of +3 the search missed a lower structure, that of the next charge, so its energy and levels aren't settled. That charge may be the lowest in mid-gap, so the energy there isn't settled. Whether a charge more negative than +1 is stable isn't known, since that turns on an energy that this method can't give. The hybrid ran only on its structures, so a level beside a charge of +3 isn't settled here either.", "A carrier is widely spread in the hybrid. In so small a cell its exchange with itself and the size correction then make its level too deep, so that isn't settled.", "As the Fermi level rises through the gap, the defect's charge seems to go from +3 to +2, then +1, then 0. (+3/+2) isn't settled, and came out 1.68 eV above the valence-band top and 1.07 eV below the conduction-band bottom. (+2/+1) isn't settled: at a charge of +1, a further electron may well be held like the one before it, but this method can't show by how much. (+1/0) isn't settled: at a charge of +1, a further electron may well be held like the one before it, but this method can't show by how much. It isn't known whether the defect can turn negative.", "Counting from the valence-band top, the study from r²SCAN's energies, in the same gap, has (+3/+2) at 1.73 eV; (+2/+1) not settled; (+1/0) not settled. Not all of that study's levels are settled.", "At a charge of +3, it has 5 O at 2.01 to 2.25 Å, and one Ga atom has moved 0.8 Å away from it. At a charge of +2, with one unpaired electron, it has 6 O at 2.15 to 2.33 Å, and one Ga atom has moved 0.8 Å away from it.", "At a charge of +2 a carrier has a wide orbital, which in so small a cell gains up to 0.13 eV too much by exchange with itself, so it may be bound that much less.", "Not every starting structure settled in the search for a distortion that traps an electron at a charge of +3, so a lower state at a charge of +2 may have been missed.", "These further numbers aren't settled. By HSE06's own states, at +3, +2 and +1, (+2/+1) lies 0.29 eV inside the conduction band. The energy of so spread an electron depends on the cell. At its one k-point, the perfect crystal's lowest empty level lies 0.96 eV above the conduction-band bottom, and the electron gains up to 0.13 eV by exchange with itself.", "HSE06 often makes so wide a gap too narrow, by a few tenths of an eV or, in the widest, by over 2 eV, so levels may lie further from one edge or both than is given, and one just inside the true gap may be missed.", "The remaining notes are on the crystal's structure and ground state.", "Another structure of this formula, one from Alexandria in space group R-3, lies 19 meV per atom below the crystal."]}, "run_times": {"this_property": ["Our DFT code, r²SCAN single point (40 atoms, 3×3×3 k-mesh): 15 s on 4 vCPUs (Intel Xeon Platinum 8259CL).", "Our DFT code, HSE06 single point with band energies (40 atoms, 3×3×3 k-mesh, bands at 2 k-points): 2.5 min on 16 vCPUs (AMD EPYC).", "Our DFT code, r²SCAN single point with band energies (40 atoms, 32 k-points, bands at 4 k-points): 28 s on 4 vCPUs (AMD EPYC).", "Our DFT code, r²SCAN DFPT Γ-point phonons, permittivity and Born charges with their ground state (40 atoms, 32 k-points, 32-point k-mesh for the density and further k-points of its own for the field's response): 2.5 min on 16 vCPUs (AMD EPYC).", "pydefect, finite-size charge corrections, 14 runs: 1 to 3 s each on 4 vCPUs (AMD EPYC), summing to 29 s.", "Its runs, timed or not, include those on the perfect crystal, and the semilocal search for the defect's structures."]}}